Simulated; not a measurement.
{"formula": "Ca3NiGa3", "space_group": "C2/m", "property": "optical response and colour of a metal", "method": {"name": "r²SCAN", "program": "dft", "known_error": "In our tests on 21 metals, its reflectance near 633 nm missed the measured one by 4 percentage points in the median, but by 19 to 28 in copper, TiN and AuAl₂, and in an earlier test by 38 in VN."}, "notes": ["The spectrum is that of independent particles, without local fields or spin–orbit coupling. The free electrons' damping isn't calculated, but taken as 0.1 eV. The transitions between bands are smeared by 0.1 eV, and their lifetimes, which would smooth peaks and dips, are left out.", "A reflectance is a flat surface's at normal incidence, and the colour is that of its mirror reflection in daylight. They and ε are means over polarisations. The film is free-standing and has that mean ε, and the sunlight is AM1.5G. The sphere is far smaller than the wavelength, and a value for a range is a mean over photon energy.", "The lowest plasmon is taken as the first energy at which ε₁ rises through zero with an ε₂ under 2, or under 5 if that zero is sharp. The strongest peak of energy loss can lie far higher. Over 8 eV ε₁ often grazes zero, so the plasmon can be many eV wide, and another zero could have counted. Its energy hasn't been tested against measurement."], "structure": {"cell": {"a": 11.136, "b": 4.157, "c": 14.742, "beta": 109.6}, "sites": [["Ca", "4i", 0.0174, 0, 0.388], ["Ca", "4i", 0.1095, 0, 0.9211], ["Ca", "4i", 0.2485, 0, 0.2363], ["Ni", "4i", 0.2697, 0, 0.6091], ["Ga", "4i", 0.3196, 0, 0.458], ["Ga", "4i", 0.3962, 0, 0.921], ["Ga", "4i", 0.4529, 0, 0.7587]], "relaxed_in": "r²SCAN", "starting_structure": "a calculated one from the Alexandria database"}, "values": {"unscreened_plasma_energy_of_free_electrons_eV": 3.45, "least_unscreened_plasma_energy_over_polarisations_eV": 1.89, "polarisation_of_plasmon_and_onset": "in the direction in which the crystal conducts best", "lowest_plasmon_eV": 12.52, "interband_onset_eV": null, "reflectance_percent": {"450 nm": 52, "550 nm": 60, "633 nm": 62, "650 nm": 63}, "permittivity_at_633_nm": {"ε1": -7.0, "ε2": 15}, "interband_ε2": {"0.5 eV": 52, "0.75 eV": 30, "1 eV": 24, "1.25 eV": 22, "1.5 eV": 23, "2 eV": 14, "3 eV": 6.4, "5 eV": 5.0}, "plasmonic_quality_−ε1/ε2_at_633_nm": 0.46, "colour_CIELAB": {"L*": 82, "a*": -1, "b*": 7, "C*": 7}, "sunlight_absorbed_by_an_opaque_piece_percent": 38, "daylight_through_a_10_nm_film_percent": 33, "width_of_hyperbolic_range_eV": 0.0, "absorption_of_a_small_sphere_in_water_um2_per_um3": {"400 to 700 nm": 28, "700 to 1350 nm": 4.8}, "mean_interband_ε2_from_800_to_2500_nm": 28}, "ground_state": {"method": "r²SCAN", "program": "dft", "energy_above_hull_meV_per_atom": 36, "magnetic_order": "none"}, "notes_on_the_results": {"notes": ["The free electrons' plasma energy is 3.45 eV (5.2 along b, 2.3 along c and 1.9 perpendicular to the bc plane). The plasmon is given for light polarised in the direction in which the crystal conducts best. That polarisation's ε₁ first rises through zero at 4.29 eV, but with an ε₂ of 3.1 that is too damped to count as a plasmon. With such a loss a zero counts only if its width is under a fifth of its energy, and this one's width is 2.32 eV. The lowest zero that is sharp, or has little loss, is the plasmon at 12.52 eV.", "For light polarised in the direction in which the crystal conducts best, the ε₂ of the transitions between bands is already over 1 at 0.3 eV, the lowest energy that is looked at, so no onset is given. A clear window, in which it stays under 1 just above the plasmon, is looked for only where the plasmon lies under 5 eV.", "At 633 nm, by axis, ε is −12 + 19i perpendicular to the ab plane, −8.0 + 8.1i along b and −1.0 + 18i along a. Depending on the polarisation, the reflectance runs from 53 to 67%, a contrast of 14 points.", "The absorption of a small sphere of it in water has no strong, clear peak between 0.5 and 5 eV, but rises to 68 μm² per μm³ by 5 eV. The sphere's plasmon needs ε₁ near −3.5 and a small ε₂.", "From 4.29 eV to 5.93 eV, ε₁ is negative for one polarisation and positive for another, and that is the widest of several such stretches. But to count as hyperbolic it has to be larger in size than ε₂ in both, and no such range is 0.05 eV wide. Within that stretch it comes nearest at 5.15 eV, where ε is −1.2 + 5.3i nearly perpendicular to the ab plane and 1.0 + 4.5i along b."]}, "run_times": {"this_property": ["r²SCAN single point with independent-particle optics (14 atoms, 225 k-points, 220 bands, k·p interpolation between the k-points): 1.7 min on 16 vCPUs (AMD EPYC)."]}}